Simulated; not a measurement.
{"formula": "Ag5(PO4)Se", "space_group": "P4/nmm", "property": "point defect", "of": {"defect": "F on O's site"}, "method": {"name": "HSE06 supercell at one k-point, with the atoms held where r²SCAN left them after a search in PBEsol, and corrected for its size", "program": "VASP 6.6.1, with our DFT code for the band gap and the permittivities, and pydefect 0.10.1 for the correction"}, "notes": ["Charges from +1 to −1 were calculated, in a supercell of 66 atoms whose images lie 9.7 Å apart. There, at one mean-value k-point, away from Γ, VASP relaxed ten defect structures with PBEsol, and then, with r²SCAN, the best at each charge that the defect held. A relaxation stops, often at its first step in the second functional, once it is predicted to gain under 4 meV more in the first or 8 meV in the second, and that gain is counted. One that runs out of steps may have up to 50 meV left. The size correction (after Kumagai and Oba) uses a static permittivity of 10.4 to 15.1 by axis.", "Only the nearest neighbours are listed, so longer bonds may be left out.", "A shallow level's depth isn't the hybrid's own, since the model takes its mass and permittivity from the study in r²SCAN.", "The remaining notes are on the crystal's structure and ground state.", "r²SCAN puts Cu's and Ag's filled d levels too high, so such a compound's gap is typically 0.8 to 1.5 eV too narrow, and can close."], "caution": "Some of these results are doubtful; see the notes after them.", "values": {"host_band_gap_eV": 1.35, "stable_charges": [1, 0], "transition_levels": [{"charges": "+1/0", "above_valence_band_eV": 1.33, "below_conduction_band_eV": 0.02, "kind": "shallow donor"}]}, "structure": {"origin_choice": 2, "cell": {"a": 6.872, "c": 7.29}, "sites": [["Ag", "2c", 0.25, 0.25, 0.0308], ["Ag", "8j", 0.032, 0.032, 0.3053], ["P", "2a", 0.75, 0.25, 0], ["O", "8i", 0.25, 0.5656, 0.8775], ["Se", "2c", 0.25, 0.25, 0.5082]], "relaxed_in": "r²SCAN", "starting_structure": "a calculated one from the Materials Project"}, "ground_state": {"method": "r²SCAN", "program": "our DFT code", "energy_above_hull_meV_per_atom": 0, "magnetic_order": "none"}, "notes_on_the_results": {"notes": ["VASP then ran HSE06 on two of the defect's structures and on the perfect cell, with the atoms held. Those are the states that were stable in r²SCAN or might become so, and the hybrid hasn't tested any other charge. The valence-band top is the perfect cell's highest level, moved by r²SCAN's step from its k-point to the true top, and the gap of 1.4 eV is HSE06's by our DFT code.", "As the Fermi level rises through the gap, the defect's charge goes from +1 to 0. (+1/0) is shallow: no deeper state of its electron was found, and a hydrogen-like model with a calculated band mass of 0.29 free-electron masses binds it by roughly 0.023 eV. No negative state was found to be stable in the gap.", "Counting from the valence-band top, the study from r²SCAN's energies, in the same gap, has (+1/0) shallow, about 0.023 eV from the conduction-band bottom by a hydrogen-like model.", "At a charge of +1, it has 1 P at 1.61 Å, where O had 1 P at 1.55 Å.", "In HSE06 some of the charge is in a band at a charge of 0, so that state is left out.", "At a charge of −1 the extra electrons spread widely from each of the search's usual starting structures that settled in PBEsol, whose conduction band lies too low. So three distorted starting structures were relaxed again at a k-point where that band lies 0.50 eV higher. The lowest structure that kept those electrons localised was relaxed in r²SCAN at the usual k-point, and kept them there too.", "These further numbers aren't settled. A state at a charge of 0 isn't counted, since some of the charge is in a band. If it is counted, then by HSE06's own states, at +1 and 0, (+1/0) lies 0.41 eV inside the conduction band. The energy of so spread an electron depends on the cell. At its one k-point, the perfect crystal's lowest empty level lies 0.67 eV above the conduction-band bottom, and the electron gains up to 0.13 eV by exchange with itself."], "on_the_method": {"known_error": "Twenty donors' levels were 0.13 eV from measured ones on average, but the eight deeper than 0.1 eV were 0.3 off and the worst 1.2."}}, "run_times": {"this_property": ["Our DFT code, r²SCAN single point (22 atoms, 36 k-points): 24 s on 4 vCPUs (Intel Xeon).", "Our DFT code, HSE06 single point with band energies (22 atoms, 54 k-points, bands at 1 k-point): 3.4 min on 16 vCPUs (Intel Xeon).", "Our DFT code, r²SCAN single point with band energies (22 atoms, 54 k-points, bands at 4 k-points): 37 s on 4 vCPUs (Intel Xeon).", "Our DFT code, r²SCAN DFPT Γ-point phonons, permittivity and Born charges with their ground state (22 atoms, 5×5×5 k-mesh, 8×8×8 k-mesh for the density and further k-points of its own for the field's response): 18 s on one H100 GPU.", "pydefect, finite-size charge corrections, 11 runs: 2 to 3 s each on 4 vCPUs, summing to 24 s.", "Its runs, timed or not, include those on the perfect crystal, and the semilocal search for the defect's structures."]}}